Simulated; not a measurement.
{"formula": "Hf3ZrZn8", "space_group": "P3m1", "property": "orbital make-up of the electronic states", "method": {"name": "r²SCAN, with Löwdin's projections of the states", "program": "our DFT code", "known_error": "In our tests on 61 crystals, our DFT code and VASP agreed within 0.05 eV on a centre and 1 point on a share nine times in ten, but another choice of orbitals often changes a share by 10 to 60% of itself, and typically moves a centre by 0.1 eV, or by 0.3 for an early metal's d and 0.7 for a metal's p."}, "notes": ["Our DFT code projects the states on free atoms' orbitals, made orthogonal by Löwdin's method, and our own script averages over energy, so counts and shares are approximate.", "A shell's centre is the mean energy of the middle 80% of its filled states, over all its element's atoms, and its marks are the means around their 10% and 90% points. Its count includes its share of the bonds, so a formally empty shell has one too.", "In our tests against measurement (in arXiv:1505.05245 and arXiv:2007.11150), r²SCAN put the d states of Zn and Cd 1.6 to 3.2 eV too high.", "Energies are from the Fermi level, and states are counted down to −17 eV. A shell may have gaps between its marks, so its centre is a mean and needn't be a level. Weight in a distant band can pull a mark far out, and the centre too.", "Densities of states are of both spins, and are converged to about 5%, except beside narrow peaks and in dips. Those at the Fermi level are averaged over about 0.1 eV, so beside a steep edge they take in its tail.", "The rest of the states lies in shells that aren't named, such as most elements' outer s, or in no orbital, as between the atoms. Most metals' empty p shells aren't projected on, so their neighbours' counts and shares take in part of that weight.", "These states are calculated without spin–orbit coupling, which would split Hf 5d.", "The remaining notes are on the crystal's structure and ground state.", "r²SCAN can give a metal moments that are too large, or that the real one lacks, and can choose the wrong order."], "structure": {"cell": {"a": 5.192, "c": 8.344}, "sites": [["Hf", "1a", 0, 0, 0], ["Hf", "1a", 0, 0, 0.3679], ["Hf", "1b", "1/3", "2/3", 0.4997], ["Zr", "1b", "1/3", "2/3", 0.8689], ["Zn", "1c", "2/3", "1/3", 0.4337], ["Zn", "1c", "2/3", "1/3", 0.9341], ["Zn", "3d", 0.4954, 0.5046, 0.1851], ["Zn", "3d", 0.8382, 0.1618, 0.6829]], "relaxed_in": "r²SCAN", "starting_structure": "a calculated one from the Alexandria database"}, "values": {"filled_shells": {"Hf 5d": {"electrons_per_atom": 3.6, "centre_eV": -1.76, "lower_mark_eV": -5.8, "upper_mark_eV": -0.3}, "Zr 4d": {"electrons_per_atom": 3.6, "centre_eV": -1.64, "lower_mark_eV": -5.4, "upper_mark_eV": -0.3}, "Zn 3d": {"electrons_per_atom": 9.9, "centre_eV": -7.4, "lower_mark_eV": -8.0, "upper_mark_eV": -6.9}}, "states_at_the_fermi_level_per_eV_per_atom": 0.41, "mean_states_per_eV_per_atom_in_ranges_from_the_fermi_level": {"−1.5 to 0 eV": 0.65, "−0.3 to 0 eV": 0.49, "0 to 0.3 eV": 0.42, "0 to 1.5 eV": 0.43}, "shares_at_the_fermi_level_percent": {"Hf 5d": 51, "Zr 4d": 17, "Zn 3d": 2, "the rest": 29}, "states_at_the_fermi_level_per_eV_per_atom_of_its_element": {"Hf 5d": 0.83, "Zr 4d": 0.82, "Zn 3d": 0.014}}, "ground_state": {"method": "r²SCAN", "program": "our DFT code", "energy_above_hull_meV_per_atom": 7, "magnetic_order": "ferromagnetic"}, "notes_on_the_results": {"notes": ["Within 1.5 eV of the Fermi level the density of states, per eV and atom and averaged over about 0.1 eV, is highest (0.89) at −0.75 eV. It stays above half of that from −1.88 to −0.08 eV, which reaches beyond those 1.5 eV. Within 1.5 eV of the Fermi level it is lowest (0.27) at +1.20 eV."]}, "run_times": {"this_property": ["Our DFT code, r²SCAN single point with density of states (12 atoms, 320 k-points, 1,800-point k-mesh for the density of states, spin-polarised): 96 s on 16 vCPUs (AMD EPYC)."]}}